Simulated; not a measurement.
{"formula": "Y2HfN3", "space_group": "Immm", "property": "plasma frequency and Fermi velocity", "method": {"name": "r²SCAN", "program": "The DFT code and BoltzTraP2 26.3.1", "known_error": "In our tests on 28 metals, its plasma frequencies missed the measured ones by 13% in the median and were mostly too high, most of all in the magnets Fe and FeSn, at 1.7 and 2.6 times the measured."}, "notes": ["BoltzTraP2 interpolated the bands from 980 irreducible k-points. The sums over the Fermi surface are at 300 K, without spin–orbit coupling. The plasma frequency is Drude's, unscreened. All electrons are taken to have one mean free path λ, which isn't calculated. Correlations that make electrons heavier are left out."], "caution": "The crystal's structure or ground state is in some doubt; see the notes after the results.", "values": {"plasma_frequency_eV": 5.17, "rms_fermi_velocity_1e5_m_per_s": 8.89, "resistivity_times_mean_free_path_1e-16_ohm_m2": 16.6, "lowest_plasma_frequency_eV": 4.89, "highest_plasma_frequency_eV": 5.48, "resistivity_times_mean_free_path_along_best_axis_1e-16_ohm_m2": 15.1, "resistivity_times_mean_free_path_along_worst_axis_1e-16_ohm_m2": 18.3}, "structure": {"cell": {"a": 3.338, "b": 4.76, "c": 10.132}, "sites": [["Y", "4i", 0, 0, 0.3331], ["Hf", "2a", 0, 0, 0], ["N", "2d", 0.5, 0, 0.5], ["N", "4j", 0.5, 0, 0.152]], "relaxed_in": "r²SCAN", "starting_structure": "a calculated one, made by putting other elements into a structure from the Materials Project or the Crystallography Open Database and relaxing it with the learned potential PET-OMat"}, "ground_state": {"method": "r²SCAN", "program": "dft", "energy_above_hull_meV_per_atom": 22, "magnetic_order": "none"}, "notes_on_the_results": {"notes": ["The plasma frequency is 5.48 eV along b, 5.13 along c and 4.89 along a, with a root mean square of 5.17. On their own k-mesh, these sums have 0.17 states per eV and atom at the Fermi level.", "The resistivity times λ is 15.1 × 10⁻¹⁶ Ω m² along b, 16.6 along c and 18.3 along a, with a harmonic mean of 16.6.", "The remaining notes are on the crystal's structure and ground state.", "Another structure of this formula, one from OQMD in space group P-3m1, lies 13 meV per atom below the crystal."]}, "run_times": {"this_property": ["r²SCAN single point with band energies, 3 runs (6 atoms, 540 k-points): from 9 s (bands at 159 k-points) to 15 s (bands at 320 k-points) on 4 vCPUs (AMD EPYC), summing to 39 s.", "r²SCAN single point with band energies, 2 runs (6 atoms, 540 k-points): 8 s (bands at 408 k-points) and 16 s (bands at 980 k-points) on 16 vCPUs (AMD EPYC).", "BoltzTraP2, band interpolation and Boltzmann transport, 3 runs (6 atoms, 3 bands): from 9 s (159 irreducible k-points) to 18 s (980 irreducible k-points) on 4 vCPUs (AMD EPYC), summing to 36 s.", "Together these used 11 vCPU-minutes."]}}